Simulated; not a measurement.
{"formula": "Ba2Ir2Ga", "space_group": "C2/c", "property": "relaxed structure and formation energy", "method": {"name": "r²SCAN", "program": "our DFT code", "known_error": "On alloys and other crystals with few anions or none in our tests, it missed measured formation enthalpies by 0.05 eV per atom and volumes by 1.5% on average. Its competing phases and elements may have used any of our builds. Put on one zero, their energies agreed within 0.13 meV per atom in nine of ten, but about one magnetic run in fifty ended in another state."}, "notes": ["A learned potential took the relaxation's first steps, and DFT finished it. No distortion of lower symmetry was looked for, except any that an order of spins or orbitals brings, so the crystal may be unstable against one.", "The values with spin–orbit coupling rest on a further run, with no atom moved. All the others leave it out. In our tests on six compounds, our DFT code and VASP differed by 0.01 eV per atom on average in the coupling's effect on the formation energy.", "The hull is built from a list of measured and predicted phases of these elements, in the same method. Most of those were relaxed by a learned potential and then loosely by DFT, which in a few left the potential's cell as it was.", "In our tests the cohesive energies of 22 transition metals missed by 0.4 eV per atom on average, and a compound carries its elements' errors in proportion.", "The states at the Fermi level are averaged over about 0.1 eV.", "The formation energy is relative to bcc Ba, fcc Ir and α-Ga.", "Our list of phases has no other structure of this formula, so none was compared."], "structure": {"cell": {"a": 10.136, "b": 6.447, "c": 7.836, "beta": 101.52}, "sites": [["Ba", "8f", 0.146, 0.1367, 0.1372], ["Ir", "8f", 0.1401, 0.3521, 0.5106], ["Ga", "4e", 0, 0.5666, 0.25]], "relaxed_in": "r²SCAN", "before_relaxation": {"source": "a calculated one from the Alexandria database", "space_group": "C2/c", "cell": {"a": 10.288, "b": 6.479, "c": 7.942, "beta": 101.3}, "sites": [["Ba", "8f", 0.1463, 0.1367, 0.1385], ["Ir", "8f", 0.1403, 0.3525, 0.5101], ["Ga", "4e", 0, 0.5675, 0.25]]}}, "values": {"formation_energy_eV_per_atom": -0.394, "energy_above_hull_meV_per_atom": 75, "cohesive_energy_eV_per_atom": 4.63, "band_gap_eV": 0.0, "states_at_fermi_level_per_eV_per_atom": 0.45, "unenhanced_sommerfeld_coefficient_mJ_per_K2_per_mol_of_atoms": 1.07, "density_g_per_cm3": 9.65, "volume_Å3_per_atom": 25.09, "magnetic_order": "none", "formation_energy_with_spin_orbit_eV_per_atom": -0.373, "band_gap_with_spin_orbit_eV": 0.0, "states_at_fermi_level_with_spin_orbit_per_eV_per_atom": 0.47, "dimensions_of_bonding": 3, "is_polar": false, "nearest_neighbours_Å": {"Ir–Ga": 2.62, "Ir–Ir": 2.62, "Ba–Ir": 3.15}, "neighbours": {"Ba": "6 Ir at 3.15 to 3.44 Å, 3 Ga (1 at 3.34, 1 at 3.55 and 1 at 3.64 Å) and 3 Ba (1 at 3.61, 1 at 3.73 and 1 at 3.74 Å)", "Ir": "1 Ir at 2.62 Å, 2 Ga at 2.62 and 2.63 Å and 6 Ba at 3.15 to 3.44 Å [1 more Ir at 3.40 Å]", "Ga": "4 Ir (2 at 2.62 and 2 at 2.63 Å) and 6 Ba (2 at 3.34, 2 at 3.55 and 2 at 3.64 Å)"}, "lowest_mixture_of_other_formulas": [{"formula": "Ba8Ir7", "space_group": "P-6m2", "share_of_atoms": 0.429, "formation_energy_eV_per_atom": -0.312, "structure_is_from": "our own calculations"}, {"formula": "BaIr2Ga2", "space_group": "Fddd", "share_of_atoms": 0.381, "formation_energy_eV_per_atom": -0.648, "structure_is_from": "OQMD"}, {"formula": "Ba2IrGa", "space_group": "R3m", "share_of_atoms": 0.191, "formation_energy_eV_per_atom": -0.464, "structure_is_from": "OQMD"}], "energy_above_that_mixture_meV_per_atom": 75}, "notes_on_the_results": {"notes": ["No lower state came from starting with parallel spins."]}, "run_times": {"relaxation_and_ground_state": ["The learned potential PET-MAD, first guess at the structure, which DFT may not use (10 atoms): 15 s on 4 vCPUs (Intel Xeon).", "Our DFT code, r²SCAN single point, 2 runs (10 atoms): 14 s (144 k-points, light settings) and 17 s (36 k-points, spin-polarised) on 4 vCPUs (AMD EPYC).", "Our DFT code, r²SCAN single point, 3 runs (10 atoms): from 8 s (144 k-points, spin-polarised, light settings) to 13 s (384 k-points) on 16 vCPUs (AMD EPYC), summing to 30 s.", "Our DFT code, r²SCAN relaxation (10 atoms, 180 k-points, 5 steps): 16 s on 16 vCPUs (AMD EPYC).", "Our DFT code, r²SCAN single point with band energies (10 atoms, 192 k-points, bands at 268 k-points): 24 s on 16 vCPUs (AMD EPYC).", "Our DFT code, r²SCAN single point with density of states (10 atoms, 75 k-points, 600-point k-mesh for the density of states): 14 s on 16 vCPUs (AMD EPYC).", "Our DFT code, r²SCAN+SOC single point with density of states (10 atoms, 75 k-points, 600-point k-mesh for the density of states): 38 s on 16 vCPUs (AMD EPYC).", "Together these used 36 vCPU-minutes."]}}